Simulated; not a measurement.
{"formula": "La8CoRh2Au", "space_group": "P2/m", "property": "Bader charges", "method": {"name": "r²SCAN, with Bader's analysis of the density", "program": "our DFT code", "known_error": "In our tests on over 100 crystals, our DFT code's and VASP's mean charges of an element differed by 0.01 e in the median, and by about 0.3 e at most, in perchlorates, where our DFT code's match a calculation with all the electrons."}, "notes": ["Sites are numbered by element in the order of the structure's list, and are given only where an element's atoms differ by 0.05 e or more.", "A Bader charge is not an oxidation state: in a salt it's usually smaller, and in an alloy it also counts how the atoms share the space.", "Our own script averages the atoms' charges, and gives any maximum of the density on a bond between two like atoms of a non-metal or metalloid to those atoms.", "Electrons between the atoms, as in an electride, count as an atom's unless the density has a maximum there.", "The values leave out spin–orbit coupling.", "The remaining notes are on the crystal's structure and ground state.", "r²SCAN puts the magnetic metals Cr, Fe and Co too low in energy beside many of their compounds, so one that has been made can seem unstable, most of all where that element is among its competing phases."], "structure": {"cell": {"a": 6.18, "b": 8.87, "c": 6.95, "beta": 93.14}, "sites": [["La", "2m", 0.3821, 0, 0.7407], ["La", "2n", 0.4042, 0.5, 0.7349], ["La", "4o", 0.1015, 0.2245, 0.2473], ["Co", "1a", 0, 0, 0], ["Rh", "2l", 0.5, 0.2509, 0.5], ["Au", "1b", 0, 0.5, 0]], "relaxed_in": "r²SCAN", "starting_structure": "a calculated one from the Alexandria database"}, "values": {"mean_charges_e": {"La": 1.02, "Co": -1.86, "Rh": -2.12, "Au": -2.08}, "charges_of_unlike_sites_e": {"La1": 0.97, "La2": 1.15, "La3": 0.98}, "mean_basin_volumes_Å3": {"La": 29.6, "Co": 29.3, "Rh": 36.0, "Au": 42.5}}, "ground_state": {"method": "r²SCAN", "program": "our DFT code", "energy_above_hull_meV_per_atom": 84, "magnetic_order": "none"}, "run_times": {"this_property": ["Our DFT code, r²SCAN single point with Bader charges (12 atoms, 224 k-points): 33 s on 16 vCPUs (Intel Xeon)."]}}